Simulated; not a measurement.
{"material": "amorphous In₃₂Zn₂₉Sn₂₈Zr₁₁ oxide", "family": "amorphous oxide semiconductors", "design": {"base": "In", "second": "Sn", "second_percent": 28, "third": "Zn", "third_percent": 29, "fourth": "Zr", "fourth_percent": 11}, "nominal_atomic_percent": {"In": 12.55, "O": 60.78, "Sn": 10.98, "Zn": 11.37, "Zr": 4.31}, "method": "One cell of this glass, which learned potentials quenched from the melt and DFT then relaxed. One cell's values scatter about the glass's. Springs kept the hot anions from pairing. So fast a quench leaves more disorder than a real glass has, and the composition may really crystallise or unmix. VASP then calculated the cells in r²SCAN+rVV10 at one k-point, without spin. A cell counts as relaxed if no force is over 0.15 eV/Å. A learned potential proposes how the ions follow a strain or a field, and directions in which it slides are pinned. That can leave one cell's modulus a fifth too high. The moduli are Voigt's averages, an upper bound. Neighbours are counted within 1.32 times the cation's usual distance to its three nearest anions, and their means are over the cations. The mean bond length averages each kind of bond's median. The formation energy is from the elements' crystals and molecules, whose runs had their own cutoff and k-meshes, with no correction. The electrons' responses are plain r²SCAN's. ε∞ is from our DFT code, by perturbation theory on a 3×3×3 mesh, with the cells as VASP had relaxed them. The ions' part of κ is VASP's, with Born charges from a finite field at one k-point. The spectrum is VASP's, of independent electrons on a 3×3×3 mesh, with the empty bands raised by HSE06's shift. Tauc's line is fitted where α is 30,000 to 200,000 per cm, and no gap is given where it ends well below the cells' lowest transitions. The index is at 633 nm, from our DFT code's ε∞, with that spectrum's dispersion.", "check_against_measurements": {"summary": "Against measurements on dense films and bulk glasses of oxides and oxynitrides, this method's mean error, and its root-mean-square error in a change, were: density 1% low and 5% (45 cases); Young's modulus 18% low and 21% (29 cases); index 1% high and 3% (34 cases); dielectric constant κ 3% low and 37% (76 cases); Tauc gap 13% low and 23% (31 cases, and 1 with no value). Over amorphous materials of all sorts, they were 1% high and 2% for 50 bond lengths, and 1% high and 13% for 53 coordination numbers. No formation energy or thermal conductivity was compared. Those cases had ε∞ from VASP's finite field at one k-point, so the index and κ with our DFT code's ε∞ haven't been compared with measurements.", "properties": {"density": {"bar": "met", "least_change_taken_as_resolved": "12%"}, "Young's modulus": {"bar": "missed, with an error in a change of 21% (23% among films), against a bar of 11% and 64% for predicting no change", "least_change_taken_as_resolved": "26%"}, "refractive index": {"bar": "missed, with an error in a change of 4.1% among films, against a bar of 3.5% and 19% for predicting no change", "least_change_taken_as_resolved": "7%"}, "dielectric constant κ": {"bar": "missed, with an error in a change of 37% (45% among films), against a bar of 15% and 90% for predicting no change", "least_change_taken_as_resolved": "57%"}, "mean bond length": {"bar": "missed, with an error in a change of 2.7% among films, against a bar of 2% and 22% for predicting no change", "least_change_taken_as_resolved": "4%"}, "mean coordination number": {"bar": "missed, with an error in a change of 13% (15% among films), against a bar of 10% and 69% for predicting no change", "least_change_taken_as_resolved": "17%"}}}, "atoms_in_the_cell": {"In": 12, "O": 59, "Sn": 11, "Zn": 11, "Zr": 4}, "density_g_per_cm3": 6.447, "youngs_modulus_gpa": 116.216, "mean_coordination": 5.395, "mean_bond_length_angstrom": 2.089, "formation_energy_ev_per_atom": -1.95, "static_dielectric_constant": 18.015, "refractive_index": 2.148, "bulk_modulus_gpa": 123.559, "shear_modulus_gpa": 43.26, "electronic_dielectric_constant": 4.403, "hse06_gap_between_levels_at_gamma_ev": 2.785, "failures": [], "structure_from_the_learned_potential": {"cubic_cell_side_angstrom": 10.678, "positions_angstrom": {"In": [[9.786, 5.164, 7.551], [6.704, 4.498, 1.438], [0.749, 0.948, 3.312], [4.609, 4.969, 9.783], [0.909, 6.122, 10.269], [5.707, 9.927, 10.413], [4.538, 0.001, 6.633], [4.466, 5.265, 3.775], [8.125, 5.244, 4.817], [4.022, 7.625, 1.146], [1.993, 3.708, 0.975], [3.883, 1.799, 9.299]], "O": [[9.842, 3.339, 8.737], [5.307, 3.494, 2.792], [0.838, 9.952, 1.969], [2.189, 1.804, 1.964], [3.326, 4.4, 5.325], [7.769, 2.924, 0.35], [1.356, 1.924, 5.048], [4.179, 5.5, 7.789], [0.225, 4.903, 4.015], [2.748, 10.673, 7.854], [8.369, 7.701, 0.882], [1.843, 1.715, 9.93], [5.736, 7.939, 9.809], [0.611, 9.205, 7.038], [6.629, 1.243, 2.445], [9.692, 1.97, 2.794], [8.068, 4.387, 2.95], [2.604, 4.983, 2.598], [2.993, 7.697, 3.05], [0.014, 4.43, 1.006], [1.239, 6.968, 8.435], [0.69, 7.211, 1.325], [6.981, 6.854, 7.477], [5.242, 1.885, 6.149], [7.785, 1.399, 5.078], [4.502, 1.117, 3.726], [8.31, 9.146, 5.746], [4.836, 6.805, 5.229], [2.993, 2.67, 7.602], [8.571, 8.973, 8.873], [8.138, 1.042, 7.993], [5.874, 9.168, 7.163], [0.113, 1.236, 7.621], [6.641, 5.461, 10.263], [4.069, 0.492, 0.577], [2.846, 10.144, 5.236], [9.381, 6.593, 6.124], [5.414, 0.538, 8.786], [4.098, 3.234, 0.369], [8.837, 3.944, 6.184], [1.827, 4.331, 9.657], [3.005, 9.065, 10.34], [3.404, 8.042, 7.156], [5.479, 6.171, 2.104], [10.333, 7.728, 3.593], [3.196, 6.197, 10.674], [5.594, 8.984, 1.67], [6.084, 4.195, 5.226], [8.654, 10.02, 2.492], [10.61, 10.323, 4.813], [5.315, 9.299, 4.71], [0.61, 9.68, 9.697], [1.02, 4.484, 6.977], [10.09, 0.925, 0.245], [7.587, 0.272, 10.483], [9.41, 5.951, 9.484], [7.438, 7.078, 4.071], [1.644, 7.125, 5.243], [5.478, 3.289, 8.648]], "Sn": [[1.115, 2.944, 8.382], [1.295, 6.436, 3.216], [2.048, 8.795, 8.491], [9.937, 8.589, 1.834], [4.607, 3.742, 6.768], [3.411, 8.235, 4.998], [8.406, 1.182, 1.432], [4.288, 1.934, 1.948], [6.171, 2.291, 4.349], [1.32, 0.322, 6.286], [6.581, 7.926, 5.654]], "Zn": [[7.567, 9.965, 7.441], [2.357, 6.002, 7.051], [6.924, 7.55, 2.23], [1.45, 3.847, 5.134], [9.912, 3.888, 2.716], [6.893, 1.976, 9.236], [8.768, 2.171, 6.622], [9.283, 4.016, 10.411], [5.606, 10.25, 3.097], [8.678, 10.586, 4.362], [5.046, 7.379, 8.016]], "Zr": [[7.692, 7.157, 9.464], [9.566, 0.073, 9.227], [1.826, 0.013, 0.357], [10.281, 8.225, 5.58]]}}, "structure_relaxed_by_dft": {"cubic_cell_side_angstrom": 10.666, "positions_angstrom": {"In": [[9.762, 5.156, 7.545], [6.682, 4.485, 1.435], [0.747, 0.946, 3.31], [4.592, 4.965, 9.769], [0.905, 6.114, 10.245], [5.704, 9.922, 10.406], [4.537, 0.003, 6.613], [4.458, 5.265, 3.768], [8.133, 5.232, 4.809], [4.023, 7.617, 1.142], [2.0, 3.709, 0.975], [3.881, 1.798, 9.278]], "O": [[9.838, 3.334, 8.74], [5.293, 3.492, 2.794], [0.858, 9.936, 1.984], [2.184, 1.805, 1.959], [3.309, 4.421, 5.325], [7.749, 2.911, 0.346], [1.359, 1.931, 5.036], [4.165, 5.503, 7.78], [0.196, 4.913, 4.009], [2.751, 0.001, 7.835], [8.364, 7.684, 0.883], [1.841, 1.708, 9.909], [5.719, 7.925, 9.817], [0.605, 9.208, 7.038], [6.62, 1.245, 2.438], [9.686, 1.968, 2.786], [8.046, 4.362, 2.946], [2.591, 4.972, 2.609], [2.988, 7.693, 3.044], [0.022, 4.434, 0.994], [1.234, 6.957, 8.413], [0.693, 7.209, 1.314], [6.974, 6.829, 7.475], [5.226, 1.89, 6.134], [7.786, 1.395, 5.08], [4.499, 1.114, 3.735], [8.3, 9.134, 5.75], [4.832, 6.802, 5.218], [2.992, 2.664, 7.575], [8.57, 8.953, 8.861], [8.141, 1.042, 7.991], [5.862, 9.157, 7.178], [0.102, 1.249, 7.588], [6.626, 5.448, 10.252], [4.065, 0.482, 0.591], [2.832, 10.133, 5.205], [9.369, 6.578, 6.108], [5.418, 0.545, 8.78], [4.103, 3.226, 0.369], [8.809, 3.926, 6.19], [1.845, 4.322, 9.639], [3.01, 9.06, 10.32], [3.396, 8.042, 7.139], [5.468, 6.165, 2.097], [10.314, 7.731, 3.583], [3.18, 6.182, 0.01], [5.592, 8.971, 1.674], [6.074, 4.204, 5.224], [8.652, 10.008, 2.486], [10.592, 10.317, 4.812], [5.314, 9.292, 4.721], [0.617, 9.662, 9.696], [1.005, 4.479, 6.965], [10.092, 0.9, 0.26], [7.599, 0.243, 10.477], [9.395, 5.941, 9.48], [7.432, 7.065, 4.073], [1.635, 7.124, 5.236], [5.476, 3.296, 8.627]], "Sn": [[1.119, 2.943, 8.366], [1.283, 6.437, 3.207], [2.047, 8.786, 8.479], [9.935, 8.588, 1.819], [4.601, 3.75, 6.755], [3.405, 8.226, 4.989], [8.399, 1.176, 1.433], [4.284, 1.926, 1.956], [6.179, 2.295, 4.35], [1.323, 0.326, 6.272], [6.577, 7.908, 5.664]], "Zn": [[7.546, 9.968, 7.444], [2.351, 5.996, 7.016], [6.922, 7.544, 2.238], [1.434, 3.854, 5.118], [9.901, 3.884, 2.696], [6.894, 1.99, 9.218], [8.847, 2.136, 6.608], [9.256, 4.018, 10.406], [5.601, 10.232, 3.099], [8.652, 10.561, 4.357], [5.033, 7.383, 8.021]], "Zr": [[7.679, 7.143, 9.464], [9.556, 0.061, 9.221], [1.83, 0.017, 0.367], [10.268, 8.22, 5.579]]}}, "run_times": ["r²SCAN response to a field in our DFT code, 4 runs (97 atoms): 26 to 31 s each on one H100."]}